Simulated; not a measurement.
{"formula": "Mg3Ag4Ga", "space_group": "Immm", "property": "Bader charges", "method": {"name": "r²SCAN, with Bader's analysis of the density", "program": "our DFT code", "known_error": "In our tests on over 100 crystals, our DFT code's and VASP's mean charges of an element differed by 0.01 e in the median, and by about 0.3 e at most, in perchlorates, where our DFT code's match a calculation with all the electrons."}, "notes": ["Sites are numbered by element in the order of the structure's list, and are given only where an element's atoms differ by 0.05 e or more.", "A Bader charge is not an oxidation state: in a salt it's usually smaller, and in an alloy it also counts how the atoms share the space.", "Our own script averages the atoms' charges, and gives any maximum of the density on a bond between two like atoms of a non-metal or metalloid to those atoms.", "Electrons between the atoms, as in an electride, count as an atom's unless the density has a maximum there."], "caution": "The crystal's structure or ground state is in some doubt; see the notes after the results.", "values": {"mean_charges_e": {"Mg": 1.55, "Ag": -0.82, "Ga": -1.36}, "charges_of_unlike_sites_e": {"Ag1": -0.54, "Ag2": -1.1}, "mean_basin_volumes_Å3": {"Mg": 6.3, "Ag": 23.7, "Ga": 28.6}}, "structure": {"cell": {"a": 3.881, "b": 4.267, "c": 17.189}, "sites": [["Mg", "2a", 0, 0, 0], ["Mg", "4j", 0.5, 0, 0.3691], ["Ag", "4i", 0, 0, 0.2464], ["Ag", "4j", 0.5, 0, 0.1224], ["Ga", "2c", 0.5, 0.5, 0]], "relaxed_in": "r²SCAN", "starting_structure": "a calculated one from the Alexandria database"}, "ground_state": {"method": "r²SCAN", "program": "our DFT code", "energy_above_hull_meV_per_atom": 27, "magnetic_order": "none"}, "notes_on_the_results": {"notes": ["The remaining notes are on the crystal's structure and ground state.", "The crystal's relaxation began in space group C2/m with 8 atoms in the primitive cell, and ended within 0.03 Å of the higher symmetry of space group Immm.", "Another structure of this formula, one from Alexandria in space group I4/mmm, lies 22 meV per atom below the crystal."]}, "run_times": {"this_property": ["Our DFT code, r²SCAN single point with Bader charges (8 atoms, 675 k-points): 35 s on 4 vCPUs (Intel Xeon)."]}}